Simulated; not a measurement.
{"formula": "K2AgIn3F12", "space_group": "R-3m", "property": "relaxed structure and formation energy", "method": {"name": "r²SCAN", "program": "dft", "known_error": "On oxides and halides in our tests, it missed measured formation enthalpies by 0.07 eV per atom and volumes by 1% on average. Its competing phases and elements may have used any of our builds. Put on one zero, their energies agreed within 0.13 meV per atom in nine of ten, but about one magnetic run in fifty ended in another state."}, "notes": ["A learned potential took the relaxation's first steps, and DFT finished it. No distortion of lower symmetry was looked for, except any that an order of spins or orbitals brings, so the crystal may be unstable against one.", "The hull is built from a list of measured and predicted phases of these elements, in the same method. Most of those were relaxed by a learned potential and then loosely by DFT, which in a few left the potential's cell as it was.", "In our tests the cohesive energies of 22 transition metals missed by 0.4 eV per atom on average, and a compound carries its elements' errors in proportion.", "A label such as F1 counts that element's sites, in the structure's order.", "The formation energy is relative to bcc K, fcc Ag, tetragonal In and F₂ molecules.", "Our list of phases has no other structure of this formula, so none was compared.", "r²SCAN puts Cu's and Ag's filled d levels too high, so such a compound's gap is typically 1 to 2 eV too narrow, and can close."], "values": {"formation_energy_eV_per_atom": -2.659, "energy_above_hull_meV_per_atom": 63, "cohesive_energy_eV_per_atom": 3.9, "band_gap_eV": 2.95, "gap_is_direct": true, "least_direct_gap_eV": 2.95, "density_g_per_cm3": 4.03, "volume_Å3_per_atom": 17.38, "magnetic_order": "none", "dimensions_of_bonding": 3, "is_polar": false, "nearest_neighbours_Å": {"In–F": 2.02, "Ag–F": 2.59, "K–F": 2.62}, "neighbours": {"K": "6 F (3 at 2.62 and 3 at 3.45 Å) [3 more F at 3.65 Å]", "Ag": "6 F at 2.59 Å", "In": "6 F (2 at 2.02 and 4 at 2.10 Å) [InF₆ octahedron, angles 84 to 96°]", "F1": "2 In at 2.10 Å (143° apart) and 1 K at 3.45 Å", "F2": "1 In at 2.02 Å, 1 Ag at 2.59 Å and 1 K at 2.62 Å"}, "shortest_distances_of_other_pairs_Å": {"Ag–In": 3.67, "In–In": 3.97}, "lowest_mixture_of_other_formulas": [{"formula": "KInF4", "space_group": "P3_121", "share_of_atoms": 0.5, "formation_energy_eV_per_atom": -2.94, "structure_is_by_analogy": true}, {"formula": "KIn2F7", "space_group": "Immm", "share_of_atoms": 0.278, "formation_energy_eV_per_atom": -2.902, "structure_is_from": "the Materials Project"}, {"formula": "Ag2InF5", "space_group": "Pnma", "share_of_atoms": 0.222, "formation_energy_eV_per_atom": -2.009, "structure_is_from": "Alexandria"}], "energy_above_that_mixture_meV_per_atom": 63}, "structure": {"cell": {"a": 7.941, "c": 17.181}, "sites": [["K", "6c", 0, 0, 0.3723], ["Ag", "3a", 0, 0, 0], ["In", "9d", 0.5, 0, 0.5], ["F", "18h", 0.1306, 0.8694, 0.157], ["F", "18h", 0.1554, 0.8446, 0.716]], "relaxed_in": "r²SCAN", "before_relaxation": {"source": "a calculated one from the Alexandria database", "space_group": "R-3m", "cell": {"a": 8.065, "c": 17.687}, "sites": [["K", "6c", 0, 0, 0.3684], ["Ag", "3a", 0, 0, 0], ["In", "9d", 0.5, 0, 0.5], ["F", "18h", 0.1307, 0.8693, 0.1582], ["F", "18h", 0.156, 0.844, 0.7177]]}}, "notes_on_the_results": {"notes": ["Through its 6 F, Ag shares corners with 6 In. Through its 6 F, In shares corners with 2 Ag and 4 In (In–F–In 143°). That count leaves out K.", "No moments survive from a start with parallel spins.", "The band gap is direct, at Γ."]}, "run_times": {"relaxation_and_ground_state": ["The learned potential PET-MAD, first guess at the structure, which DFT may not use (18 atoms): 11 s on 4 vCPUs (AMD EPYC).", "r²SCAN single point (18 atoms, 50 k-points, spin-polarised): 16 s on 4 vCPUs (Intel Xeon).", "r²SCAN relaxation, 2 runs (18 atoms): 6 s (5×5×5 k-mesh, 2 steps) and 9 s (50 k-points, 8 steps) on 16 vCPUs.", "r²SCAN single point with band energies (18 atoms, 3×3×3 k-mesh, bands at 49 k-points): 13 s on 16 vCPUs (Intel Xeon).", "r²SCAN single point with band energies (18 atoms, 3×3×3 k-mesh, bands at 10 k-points): 8 s on 4 vCPUs (Intel Xeon).", "Together these used 9.8 vCPU-minutes."]}}